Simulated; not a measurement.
{"formula": "K2LiMnCl5", "space_group": "Cmc2_1", "property": "band gap", "method": {"name": "HSE06, without phonons or spin–orbit coupling", "program": "dft"}, "notes": ["Whether the gap is direct is judged in the zone of the magnetic cell, which is twice as large as the crystal's primitive cell and folds its bands.", "Excitations within a partly filled d shell can absorb light far below this gap.", "The remaining notes are on the crystal's structure and ground state.", "r²SCAN+U+rVV10 can choose the wrong magnetic order, or give one to a crystal that really has none."], "structure": {"cell": {"a": 4.057, "b": 18.106, "c": 12.006}, "sites": [["K", "4a", 0, 0.1242, 0], ["K", "4a", 0, 0.1178, 0.3747], ["Li", "4a", 0, 0.2318, 0.669], ["Mn", "4a", 0, 0.4138, 0.2148], ["Cl", "4a", 0, 0.036, 0.634], ["Cl", "4a", 0, 0.3003, 0.326], ["Cl", "4a", 0, 0.3115, 0.0546], ["Cl", "4a", 0, 0.3553, 0.6846], ["Cl", "4a", 0, 0.4857, 0.3856]], "relaxed_in": "r²SCAN+U+rVV10 (U = 1.7 eV on Mn)", "starting_structure": "a calculated one from the Alexandria database"}, "values": {"band_gap_eV": 5.35, "gap_type": "indirect", "least_direct_gap_eV": 5.39, "sizes_of_the_largest_moments_within_atomic_spheres_μB": {"Mn": 4.4}}, "ground_state": {"method": "r²SCAN+U+rVV10", "program": "dft", "energy_above_hull_meV_per_atom": 45, "band_gap_eV": 4.48, "magnetic_order": "antiferromagnetic"}, "notes_on_the_results": {"on_the_method": {"known_error": "We have no test on such salts of divalent manganese, and in our tests on ten ionic halides without moments, to which it gave 4 to 6 eV, HSE06 was 1.1 to 2.6 eV narrower than the measured band gap."}}, "run_times": {"this_property": ["HSE06 single point with band energies (36 atoms, 6 k-points, bands at 6 k-points, spin-polarised): 71 s on 32 vCPUs (Intel Xeon)."]}}